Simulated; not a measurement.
{"formula": "LuPd2Si2", "space_group": "I4/mmm", "property": "surface energy and work function", "of": {"face": "(1 0 1)", "terminations": ["Lu, with Pd at 0.94 Å beneath it as cut", "Pd, with Si at 0.51 Å beneath it as cut"]}, "method": {"name": "r²SCAN on a slab", "program": "dft", "known_error": "In our r²SCAN tests, work functions were 0.2 eV too low on average and up to 0.7 (37 faces of 16 crystals), and five elements' mean surface energies within 21% of measurement; compounds' are untested."}, "notes": ["The surface stress is rough: in our test on one face of a metal, it went from 0.8 to 1.9 N/m with the mesh and the thickness.", "The cut breaks 18.3 Lu–Pd (3.21 Å), 18.3 Lu–Si (3.10 Å), 9.1 Pd–Pd (2.88 Å) and 9.1 Pd–Si (2.44 Å) bonds per nm², for the two new faces together.", "The slab's two sides differ, so its energy and stress are their means, and any pair of numbers is in the order of the terminations.", "The slab is bare and stoichiometric. A learned potential (PET-OMat) chose its cut and starting positions, from which r²SCAN relaxed it, with its middle held. A reconstruction may have been missed, and no other thickness was tried."], "structure": {"cell": {"a": 4.077, "c": 9.932}, "sites": [["Lu", "2a", 0, 0, 0], ["Pd", "4d", 0, 0.5, 0.25], ["Si", "4e", 0, 0, 0.385]], "relaxed_in": "r²SCAN", "starting_structure": "a calculated one from the Materials Project", "slab": {"atoms": 20, "thickness_A": 15.1, "surface_cell": {"a": 4.08, "b": 5.74, "gamma": 110.8}}}, "values": {"mean_surface_energy_J_per_m2": 1.65, "work_function_eV": [2.85, 4.88], "mean_tensile_surface_stress_averaged_over_directions_N_per_m": 0.6, "outer_atoms_move_out_from_slab_middle_A": [{"Lu": -0.4}, {"Pd": -0.25}]}, "ground_state": {"method": "r²SCAN", "program": "dft", "energy_above_hull_meV_per_atom": 0, "magnetic_order": "none"}, "notes_on_the_results": {"notes": ["Another cut of this face gives 1.64 J/m²."]}, "run_times": {"this_property": ["The learned potential PET-OMat, first guess at the structure, which DFT may not use (5 atoms): 9 s on 4 vCPUs (AMD EPYC).", "The learned potential PET-OMat, screening and relaxations of candidate slabs, 3 runs (at most 112 atoms): from 28 s (1 face) to 1.9 min (12 faces) on 16 vCPUs (AMD EPYC), summing to 2.9 min.", "r²SCAN relaxation in a fixed cell, 6 runs (cell with vacuum, 5 steps): from 18 s (15 atoms, 81 k-points) to 87 s (30 atoms, 45 k-points) on 16 vCPUs (Intel Xeon), summing to 6.5 min.", "r²SCAN single point, 8 runs: from 28 s (10 atoms, 1,400 k-points) to 2.0 min (30 atoms, 98 k-points, cell with vacuum) on 16 vCPUs (Intel Xeon), summing to 9.2 min.", "r²SCAN single point, 4 runs: from 22 s (5 atoms, 14×14×14 k-mesh) to 89 s (5 atoms, 2,548 k-points) on 4 vCPUs (Intel Xeon), summing to 4.4 min.", "Together these used 5.2 vCPU-hours.", "These runs were for 6 cuts of its faces together."]}}